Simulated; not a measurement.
{"formula": "Fr3VBr6", "space_group": "R-3c", "property": "Bader charges", "method": {"name": "r²SCAN+U+rVV10 (U = 1 eV on V), with Bader's analysis of the density", "program": "our DFT code", "known_error": "In our tests on over 100 crystals, our DFT code's and VASP's mean charges of an element differed by 0.01 e in the median, and by about 0.3 e at most, in perchlorates, where our DFT code's match a calculation with all the electrons."}, "notes": ["A Bader charge is not an oxidation state: in a salt it's usually smaller, and in an alloy it also counts how the atoms share the space.", "Our own script averages the atoms' charges, and gives any maximum of the density on a bond between two like atoms of a non-metal or metalloid to those atoms.", "The values leave out spin–orbit coupling.", "The remaining notes are on the crystal's structure and ground state.", "Nearly all the compounds of Fr from which the hull is built are copies of like elements' compounds, so a missing competing phase is likelier than usual.", "In our tests on five chlorides and bromides, the gap in r²SCAN with a U was up to 1.5 eV too narrow.", "r²SCAN+U+rVV10 can choose the wrong magnetic order, or give one to a crystal that really has none."], "caution": "The crystal's structure or ground state is in some doubt; see the notes after the results.", "structure": {"cell": {"a": 13.278, "c": 16.667}, "sites": [["Fr", "18e", 0.3501, 0, 0.25], ["V", "6b", 0, 0, 0], ["Br", "36f", 0.01, 0.1622, 0.4098]], "relaxed_in": "r²SCAN+U+rVV10 (U = 1 eV on V)", "starting_structure": "a guess, made by putting other elements into another crystal's structure, with its cell estimated from like compounds, by learned potentials and a fit to DFT's volumes"}, "values": {"mean_charges_e": {"Fr": 0.86, "V": 1.66, "Br": -0.71}, "mean_basin_volumes_Å3": {"Fr": 43.2, "V": 10.4, "Br": 39.2}}, "ground_state": {"method": "r²SCAN+U+rVV10", "program": "our DFT code", "energy_above_hull_meV_per_atom": 48, "magnetic_order": "ferromagnetic", "kind_of_order_is_decided_in_this_method": false}, "notes_on_the_results": {"notes": ["The basins leave out 11% of the cell, where the density is under 0.001 electrons per bohr³.", "The remaining notes are on the crystal's structure and ground state.", "The magnetic order is undecided, since the lowest states are too close to rank with confidence. The spins lie 8.2 Å or more apart and hardly couple, so they would be paramagnetic at all but the lowest temperatures."]}, "run_times": {"this_property": ["Our DFT code, r²SCAN+U+rVV10 single point with Bader charges (20 atoms, 4×4×4 k-mesh, spin-polarised): 2.0 min on 16 vCPUs (Intel Xeon)."]}}